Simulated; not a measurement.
{"series": "The ions of TaH2Clₙ, in the gas", "what_changes": "the number of Cl ligands, n", "about": "These values are gathered from the members' own records, and the series may have further members that aren't given here. A pair of members is compared in the methods that have both. The methods disagree on it if two put it in opposite orders, each by more than any stated margin, and it's otherwise too close to tell if one is within that margin. Signs are counted likewise. A percentage is null where the mean size is within the margin. Agreement between methods doesn't show that they're right.", "quantities": [{"quantity": "the vertical ionisation energy, in eV", "methods_and_checks": ["Single points in PySCF, in a triple-zeta basis with diffuse functions (quadruple zeta for CCSD(T)), on ωB97X-D3(BJ) structures, with a shared spin–orbit shift and, unless the value is vertical, zero-point energy. A member may never have been made. The check that follows covers only the members that are marked as within it. On 24 measured vertical ionisation energies of transition metals' compounds (d⁰ and d¹⁰ halides and oxides, metallocenes and two carbonyls), ωB97M-V is off by a mean of 0.22 eV (2.3%), which passes the limit of 5% that was set beforehand, as do its trends."], "members": [{"member": "TaH2", "note": "The doublet of TaH2 lies too close to its quartet to be sure of its spin.", "ωB97M-V": 7.46, "PBE0-D3(BJ)": 7.56, "r²SCAN-D4": 7.59, "B2GP-PLYP-D3(BJ)": 7.4, "CCSD(T)": 7.44}, {"member": "TaH2Cl", "ωB97M-V": 8.07, "PBE0-D3(BJ)": 8.09, "r²SCAN-D4": 8.08, "B2GP-PLYP-D3(BJ)": 7.98, "CCSD(T)": 8.02}, {"member": "TaH2Cl2", "ωB97M-V": 8.03, "PBE0-D3(BJ)": 7.96, "r²SCAN-D4": 7.9, "B2GP-PLYP-D3(BJ)": 7.88, "CCSD(T)": 7.92}, {"member": "TaH2Cl3", "ωB97M-V": 10.72, "PBE0-D3(BJ)": 10.45, "r²SCAN-D4": 10.25, "B2GP-PLYP-D3(BJ)": 10.59, "CCSD(T)": 10.69}], "agreement": {"margin": 0.05, "all methods": {"on_each_member's_sign": {"agree": 4, "disagree": 0}, "on_each_pair's_order": {"agree": 5, "disagree": 0, "too_close_to_tell": 1}}, "PBE0-D3(BJ) against ωB97M-V": {"on_each_member's_sign": {"agree": 4, "disagree": 0}, "on_each_pair's_order": {"agree": 5, "disagree": 0, "too_close_to_tell": 1}, "mean_difference": -0.055, "mean_absolute_difference_as_percent_of_the_mean_size": 1.3, "mean_absolute_difference_in_changes_between_members_as_percent_of_their_mean_size": 12.2}, "r²SCAN-D4 against ωB97M-V": {"on_each_member's_sign": {"agree": 4, "disagree": 0}, "on_each_pair's_order": {"agree": 5, "disagree": 0, "too_close_to_tell": 1}, "mean_difference": -0.115, "mean_absolute_difference_as_percent_of_the_mean_size": 2.2, "mean_absolute_difference_in_changes_between_members_as_percent_of_their_mean_size": 19.8}, "B2GP-PLYP-D3(BJ) against ωB97M-V": {"on_each_member's_sign": {"agree": 4, "disagree": 0}, "on_each_pair's_order": {"agree": 5, "disagree": 0, "too_close_to_tell": 1}, "mean_difference": -0.107, "mean_absolute_difference_as_percent_of_the_mean_size": 1.3, "mean_absolute_difference_in_changes_between_members_as_percent_of_their_mean_size": 3.2}, "CCSD(T) against ωB97M-V": {"on_each_member's_sign": {"agree": 4, "disagree": 0}, "on_each_pair's_order": {"agree": 5, "disagree": 0, "too_close_to_tell": 1}, "mean_difference": -0.0525, "mean_absolute_difference_as_percent_of_the_mean_size": 0.6, "mean_absolute_difference_in_changes_between_members_as_percent_of_their_mean_size": 3.0}}}, {"quantity": "the adiabatic ionisation energy, in eV", "methods_and_checks": ["Single points in PySCF, in a triple-zeta basis with diffuse functions (quadruple zeta for CCSD(T)), on ωB97X-D3(BJ) structures, with a shared spin–orbit shift and, unless the value is vertical, zero-point energy. A member may never have been made. Each ion has the lowest form that any start reached. Other isomers weren't searched for, and may lie lower. The check that follows covers only the members that are marked as within it. On 23 measured adiabatic ionisation energies of transition metals' compounds (small oxides, carbonyls, Cp compounds and three monofluorides), ωB97M-V is off by a mean of 0.22 eV (2.9%), which passes the limit of 5% that was set beforehand, as do its trends."], "members": [{"member": "TaH2", "note": "The doublet of TaH2 lies too close to its quartet to be sure of its spin.", "ωB97M-V": 7.34, "PBE0-D3(BJ)": 7.46, "r²SCAN-D4": 7.48, "B2GP-PLYP-D3(BJ)": 7.3, "CCSD(T)": 7.35}, {"member": "TaH2Cl", "ωB97M-V": 7.76, "PBE0-D3(BJ)": 7.76, "r²SCAN-D4": 7.74, "B2GP-PLYP-D3(BJ)": 7.7, "CCSD(T)": 7.76}, {"member": "TaH2Cl2", "ωB97M-V": 7.78, "PBE0-D3(BJ)": 7.7, "r²SCAN-D4": 7.65, "B2GP-PLYP-D3(BJ)": 7.65, "CCSD(T)": 7.73}, {"member": "TaH2Cl3", "note": "TaH2Cl3⁺ has 1 new H–H contact at a bonding distance (0.77 Å). So this value isn't comparable with an intact ion's.", "ωB97M-V": 8.45, "PBE0-D3(BJ)": 8.42, "r²SCAN-D4": 8.39, "B2GP-PLYP-D3(BJ)": 8.4, "CCSD(T)": 8.47}], "agreement": {"margin": 0.05, "all methods": {"on_each_member's_sign": {"agree": 4, "disagree": 0}, "on_each_pair's_order": {"agree": 5, "disagree": 0, "too_close_to_tell": 1}}, "PBE0-D3(BJ) against ωB97M-V": {"on_each_member's_sign": {"agree": 4, "disagree": 0}, "on_each_pair's_order": {"agree": 5, "disagree": 0, "too_close_to_tell": 1}, "mean_difference": 0.0025, "mean_absolute_difference_as_percent_of_the_mean_size": 0.7, "mean_absolute_difference_in_changes_between_members_as_percent_of_their_mean_size": 18.8}, "r²SCAN-D4 against ωB97M-V": {"on_each_member's_sign": {"agree": 4, "disagree": 0}, "on_each_pair's_order": {"agree": 5, "disagree": 0, "too_close_to_tell": 1}, "mean_difference": -0.0175, "mean_absolute_difference_as_percent_of_the_mean_size": 1.1, "mean_absolute_difference_in_changes_between_members_as_percent_of_their_mean_size": 25.4}, "B2GP-PLYP-D3(BJ) against ωB97M-V": {"on_each_member's_sign": {"agree": 4, "disagree": 0}, "on_each_pair's_order": {"agree": 5, "disagree": 0, "too_close_to_tell": 1}, "mean_difference": -0.07, "mean_absolute_difference_as_percent_of_the_mean_size": 0.9, "mean_absolute_difference_in_changes_between_members_as_percent_of_their_mean_size": 8.4}, "CCSD(T) against ωB97M-V": {"on_each_member's_sign": {"agree": 4, "disagree": 0}, "on_each_pair's_order": {"agree": 5, "disagree": 0, "too_close_to_tell": 1}, "mean_difference": -0.005, "mean_absolute_difference_as_percent_of_the_mean_size": 0.3, "mean_absolute_difference_in_changes_between_members_as_percent_of_their_mean_size": 6.6}}}, {"quantity": "the adiabatic electron affinity, in eV", "methods_and_checks": ["Single points in PySCF, in a triple-zeta basis with diffuse functions (quadruple zeta for CCSD(T)), on ωB97X-D3(BJ) structures, with a shared spin–orbit shift and, unless the value is vertical, zero-point energy. A member may never have been made. Each ion has the lowest form that any start reached. Other isomers weren't searched for, and may lie lower. The check that follows covers only the members that are marked as within it. On 36 measured adiabatic electron affinities of transition metals' compounds (mostly oxides and carbonyls, with only two halides), ωB97M-V is off by a mean of 0.20 eV (9.8%), which passes the limit of 12% that was set beforehand, as do its trends."], "members": [{"member": "TaH2", "note": "The methods disagree on the spin of TaH2⁻: the quintet is lower in PBE0-D3(BJ) and r²SCAN-D4, by up to 0.20 eV. The relaxed TaH2⁻ is taken as the triplet in every method. In r²SCAN-D4 the vertical affinity is above the adiabatic one, by up to 0.13 eV in electronic energy, which a method's own lowest structures and states couldn't give. These are single points on ωB97X-D3(BJ)'s, so at least one of the two values is poor there. Its own record has more doubts.", "ωB97M-V": 0.91, "PBE0-D3(BJ)": 0.79, "r²SCAN-D4": 0.77, "B2GP-PLYP-D3(BJ)": 0.82, "CCSD(T)": 1.06}, {"member": "TaH2Cl", "note": "The doublet of TaH2Cl⁻ lies too close to its quartet to be sure of its spin.", "ωB97M-V": 1.03, "PBE0-D3(BJ)": 1.09, "r²SCAN-D4": 1.09, "B2GP-PLYP-D3(BJ)": 0.95, "CCSD(T)": 1.04}, {"member": "TaH2Cl2", "ωB97M-V": 1.43, "PBE0-D3(BJ)": 1.39, "r²SCAN-D4": 1.37, "B2GP-PLYP-D3(BJ)": 1.29, "CCSD(T)": 1.36}, {"member": "TaH2Cl3", "ωB97M-V": 1.94, "PBE0-D3(BJ)": 1.77, "r²SCAN-D4": 1.66, "B2GP-PLYP-D3(BJ)": 1.74, "CCSD(T)": 1.83}], "agreement": {"margin": 0.05, "all methods": {"on_each_member's_sign": {"agree": 4, "disagree": 0}, "on_each_pair's_order": {"agree": 5, "disagree": 0, "too_close_to_tell": 1}}, "PBE0-D3(BJ) against ωB97M-V": {"on_each_member's_sign": {"agree": 4, "disagree": 0}, "on_each_pair's_order": {"agree": 6, "disagree": 0}, "mean_difference": -0.0675, "mean_absolute_difference_as_percent_of_the_mean_size": 7.3, "mean_absolute_difference_in_changes_between_members_as_percent_of_their_mean_size": 22.1}, "r²SCAN-D4 against ωB97M-V": {"on_each_member's_sign": {"agree": 4, "disagree": 0}, "on_each_pair's_order": {"agree": 6, "disagree": 0}, "mean_difference": -0.105, "mean_absolute_difference_as_percent_of_the_mean_size": 10.2, "mean_absolute_difference_in_changes_between_members_as_percent_of_their_mean_size": 31.5}, "B2GP-PLYP-D3(BJ) against ωB97M-V": {"on_each_member's_sign": {"agree": 4, "disagree": 0}, "on_each_pair's_order": {"agree": 6, "disagree": 0}, "mean_difference": -0.128, "mean_absolute_difference_as_percent_of_the_mean_size": 9.6, "mean_absolute_difference_in_changes_between_members_as_percent_of_their_mean_size": 11.7}, "CCSD(T) against ωB97M-V": {"on_each_member's_sign": {"agree": 4, "disagree": 0}, "on_each_pair's_order": {"agree": 5, "disagree": 0, "too_close_to_tell": 1}, "mean_difference": -0.005, "mean_absolute_difference_as_percent_of_the_mean_size": 6.4, "mean_absolute_difference_in_changes_between_members_as_percent_of_their_mean_size": 24.6}}}, {"quantity": "the peak of the total cross section for ionisation by electrons, in Å²", "methods_and_checks": ["The binary-encounter-Bethe (BEB) model, on PySCF's Hartree–Fock orbitals with its threshold moved to DFT's ionisation energy, or on G₀W₀'s levels from ωB97X-D3(BJ). Both have core potentials beyond Ne. On 1 measured peak cross section of a transition metal's compound, BEB on Hartree–Fock's levels is off by 0.30 Å² (2.0%), but that is too few to judge."], "members": [{"member": "TaH2", "note": "The doublet of TaH2 lies too close to its quartet to be sure of its spin.", "BEB on Hartree–Fock's levels": 7.24, "BEB on G₀W₀'s levels": 7.98}, {"member": "TaH2Cl", "BEB on Hartree–Fock's levels": 9.06, "BEB on G₀W₀'s levels": 10.1}, {"member": "TaH2Cl2", "BEB on Hartree–Fock's levels": 11.2, "BEB on G₀W₀'s levels": 12.6}, {"member": "TaH2Cl3", "BEB on Hartree–Fock's levels": 13.6, "BEB on G₀W₀'s levels": 15.5}], "agreement": {"BEB on G₀W₀'s levels against BEB on Hartree–Fock's levels": {"on_each_member's_sign": {"agree": 4, "disagree": 0}, "on_each_pair's_order": {"agree": 6, "disagree": 0}, "mean_difference": 1.27, "mean_absolute_difference_as_percent_of_the_mean_size": 12.4, "mean_absolute_difference_in_changes_between_members_as_percent_of_their_mean_size": 18.1}}}, {"quantity": "the mean static electronic polarisability, in Å³", "methods_and_checks": ["ωB97M-V without its VV10 term, in PySCF, with all electrons in x2c-TZVPPall and diffuse functions. The polarisability is the electronic part alone, from the dipole in small static fields. The check that follows covers only the members that are marked as within it. On 16 measured polarisabilities (of hydrides, halides, three metallocenes and OsO4), ωB97M-V is off by a mean of 0.31 Å³ (3.6%), which passes the limit of 6% that was set beforehand, as do its trends."], "members": [{"member": "TaH2", "note": "The doublet of TaH2 lies too close to its quartet to be sure of its spin.", "ωB97M-V": 9.47}, {"member": "TaH2Cl", "ωB97M-V": 9.52}, {"member": "TaH2Cl2", "ωB97M-V": 10.8}, {"member": "TaH2Cl3", "ωB97M-V": 13.2}]}]}